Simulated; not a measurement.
{"material": "amorphous Ge₄₀Sb₂₀Se₄₀", "family": "selector and phase-change alloys", "design": {"base": "Sb", "second": "Ge", "second_percent": 40, "third": "Se", "third_percent": 40, "fourth": null, "fourth_percent": 0}, "nominal_atomic_percent": {"Ge": 40.0, "Sb": 20.0, "Se": 40.0}, "method": "One cell of this glass, which learned potentials quenched from the melt and DFT then relaxed. One cell's values scatter about the glass's. The melts were cooled under a load, which was chosen to bring six trial glasses near their measured densities. So fast a quench leaves more disorder than a real glass has, and the composition may really crystallise or unmix. VASP then calculated the cells in r²SCAN+rVV10 at one k-point, without spin. A cell counts as relaxed if no force is over 0.15 eV/Å. A learned potential proposes how the ions follow a strain or a field, and directions in which it slides are pinned. That can leave one cell's modulus a fifth too high. The moduli are Voigt's averages, an upper bound. Neighbours are counted within 0.4 Å of the sum of their covalent radii but not across four-membered rings, and their means are over the atoms. The mean bond length averages each kind of bond's median. The formation energy is from the elements' crystals and molecules, whose runs had their own cutoff and k-meshes, with no correction. The electrons' responses are plain r²SCAN's. The spectrum is of independent electrons on a finer mesh, with the empty bands raised by HSE06's shift. Tauc's line is fitted where α is 100,000 to 400,000 per cm. The index is at 1550 nm, from that spectrum alone. The index leaves out the defects' absorption, below the Tauc gap or under 0.25 eV in r²SCAN. A nearly gapless cell's index can be a fifth from the others'.", "check_against_measurements": {"summary": "Against measurements on chalcogenide films and glasses, this method's mean error, and its root-mean-square error in a change, were: density 3% low and 4% (32 cases, and 1 with no value); Young's modulus 14% low and 20% (32 cases); index 7% high and 11% (18 cases); dielectric constant κ 4% high and 24% (8 cases, and 2 with no value); Tauc gap 22% low and 29% (27 cases). Over amorphous materials of all sorts, they were 1% high and 2% for 50 bond lengths, and 1% high and 13% for 53 coordination numbers. Between like materials the Tauc gap did no better than predicting no change. There were too few cases to judge dielectric constant κ. No formation energy or thermal conductivity was compared.", "properties": {"density": {"bar": "met", "least_change_taken_as_resolved": "10%"}, "Young's modulus": {"bar": "missed, with an error in a change of 20%, against a bar of 13% and 44% for predicting no change", "least_change_taken_as_resolved": "22%"}, "refractive index": {"bar": "missed, with an error in a change of 11%, against a bar of 3.5% and 22% for predicting no change", "least_change_taken_as_resolved": "13%"}, "mean bond length": {"bar": "missed, with an error in a change of 2.7% among films, against a bar of 2% and 22% for predicting no change", "least_change_taken_as_resolved": "4%"}, "mean coordination number": {"bar": "missed, with an error in a change of 13% (15% among films), against a bar of 10% and 69% for predicting no change", "least_change_taken_as_resolved": "17%"}}, "failed": {"Tauc gap, between like materials": "an error in a change of 29%, against a bar of 9% and 24% for predicting no change"}}, "atoms_in_the_cell": {"Ge": 40, "Sb": 20, "Se": 40}, "density_g_per_cm3": 5.193, "youngs_modulus_gpa": 35.107, "mean_coordination": 3.04, "mean_bond_length_angstrom": 2.558, "formation_energy_ev_per_atom": -0.065, "bulk_modulus_gpa": 24.208, "shear_modulus_gpa": 13.95, "failures": [], "structure_from_the_learned_potential": {"cubic_cell_side_angstrom": 13.978, "positions_angstrom": {"Ge": [[2.124, 4.257, 9.731], [8.824, 7.643, 1.373], [9.854, 13.059, 0.814], [8.076, 12.738, 2.537], [1.918, 9.036, 12.568], [1.687, 1.458, 6.199], [5.043, 12.069, 2.252], [1.473, 3.611, 7.401], [6.593, 11.979, 10.942], [2.684, 4.303, 4.118], [13.85, 9.483, 5.797], [7.21, 12.973, 8.409], [9.893, 1.891, 3.056], [9.689, 0.984, 5.677], [0.773, 10.98, 11.473], [11.235, 11.112, 0.41], [7.599, 7.571, 10.985], [4.547, 4.36, 10.334], [10.201, 8.764, 3.243], [10.061, 4.891, 13.366], [12.155, 10.005, 2.4], [11.688, 2.627, 6.786], [12.508, 5.92, 8.693], [0.223, 9.647, 9.282], [11.21, 9.02, 11.812], [12.598, 11.893, 12.386], [8.764, 12.696, 4.903], [3.3, 1.214, 12.238], [1.719, 9.438, 2.542], [6.593, 7.355, 8.677], [5.429, 0.903, 5.392], [0.58, 6.186, 10.067], [11.219, 4.195, 10.029], [8.017, 5.285, 11.985], [3.286, 9.191, 0.67], [13.508, 13.085, 8.324], [10.093, 5.104, 4.587], [1.362, 11.826, 2.936], [7.68, 2.762, 7.73], [2.383, 12.975, 11.212]], "Sb": [[1.3, 13.128, 0.539], [13.342, 1.285, 0.576], [3.316, 13.595, 7.341], [6.371, 3.828, 13.581], [13.311, 4.827, 6.401], [9.17, 0.425, 12.568], [6.788, 9.271, 5.828], [5.732, 2.135, 11.304], [12.099, 8.645, 7.823], [5.402, 7.472, 0.589], [2.087, 8.02, 4.778], [8.911, 2.665, 0.453], [6.147, 5.462, 4.733], [0.111, 7.003, 12.566], [3.953, 8.762, 10.84], [1.97, 4.963, 13.558], [12.999, 11.619, 4.326], [4.169, 6.21, 12.228], [10.766, 11.3, 8.06], [6.312, 9.399, 12.499]], "Se": [[10.923, 6.415, 0.955], [3.491, 12.052, 4.078], [1.724, 7.808, 8.748], [4.198, 11.831, 10.155], [10.779, 11.424, 10.804], [5.724, 5.141, 8.423], [13.761, 8.531, 1.481], [9.116, 0.539, 8.181], [3.305, 4.78, 6.332], [9.883, 7.699, 10.286], [12.063, 4.185, 12.275], [9.681, 4.408, 6.918], [4.727, 4.201, 2.898], [8.16, 7.312, 6.855], [1.224, 6.002, 3.302], [12.042, 2.144, 9.178], [8.226, 5.292, 3.097], [3.083, 1.096, 0.634], [6.93, 10.618, 2.425], [1.488, 2.98, 11.735], [7.507, 2.231, 5.218], [8.336, 10.677, 8.38], [11.531, 0.189, 2.213], [11.555, 3.599, 3.456], [6.171, 0.205, 2.294], [12.462, 0.354, 12.293], [1.663, 2.152, 3.894], [6.65, 13.531, 12.844], [5.459, 7.825, 3.957], [8.835, 3.728, 10.32], [5.069, 8.979, 7.796], [6.515, 12.623, 5.958], [5.067, 1.435, 7.948], [4.066, 11.437, 0.176], [1.577, 0.309, 9.279], [13.497, 0.412, 6.224], [9.82, 10.505, 5.076], [1.024, 11.048, 7.428], [11.272, 7.193, 4.751], [9.518, 9.65, 13.548]]}}, "structure_relaxed_by_dft": {"cubic_cell_side_angstrom": 13.955, "positions_angstrom": {"Ge": [[2.119, 4.245, 9.785], [8.894, 7.595, 1.353], [9.821, 13.029, 0.723], [8.142, 12.62, 2.576], [1.815, 8.99, 12.511], [1.709, 1.446, 6.23], [5.018, 12.03, 2.291], [1.537, 3.613, 7.425], [6.598, 11.886, 10.841], [2.634, 4.327, 4.062], [13.753, 9.534, 5.776], [7.174, 13.022, 8.356], [9.741, 1.765, 3.043], [9.808, 0.892, 5.791], [0.735, 10.864, 11.197], [11.264, 11.109, 0.344], [7.598, 7.551, 10.986], [4.539, 4.332, 10.349], [10.219, 8.708, 3.227], [10.097, 4.814, 13.377], [12.117, 10.051, 2.391], [11.709, 2.642, 6.765], [12.354, 6.058, 8.699], [0.084, 9.507, 9.141], [11.261, 8.953, 11.673], [12.634, 11.818, 12.295], [8.783, 12.518, 5.004], [3.412, 1.175, 12.136], [1.689, 9.501, 2.518], [6.518, 7.437, 8.72], [5.446, 0.978, 5.281], [0.476, 6.086, 10.045], [11.316, 4.151, 10.008], [8.095, 5.288, 11.945], [3.21, 9.261, 0.615], [13.696, 12.899, 8.32], [10.07, 5.079, 4.583], [1.345, 11.893, 2.969], [7.613, 2.867, 7.676], [2.344, 12.866, 11.376]], "Sb": [[1.318, 13.103, 0.507], [13.354, 1.321, 0.5], [3.362, 13.576, 7.459], [6.365, 3.899, 13.533], [13.323, 4.828, 6.513], [9.158, 0.499, 12.486], [6.679, 9.308, 5.826], [5.815, 2.163, 11.293], [11.819, 8.86, 7.624], [5.372, 7.601, 0.625], [1.978, 8.009, 4.731], [8.827, 2.641, 0.461], [6.114, 5.409, 4.797], [0.073, 6.872, 12.573], [3.891, 8.614, 10.875], [1.874, 4.834, 13.628], [12.968, 11.671, 4.334], [4.142, 6.106, 12.374], [10.956, 11.713, 8.138], [6.324, 9.389, 12.466]], "Se": [[10.964, 6.299, 1.014], [3.492, 11.957, 4.152], [1.692, 7.73, 8.771], [4.161, 11.729, 10.21], [10.712, 11.464, 10.803], [5.57, 5.264, 8.433], [13.714, 8.595, 1.406], [9.014, 0.736, 8.227], [3.27, 4.881, 6.264], [9.848, 7.653, 10.197], [12.084, 4.049, 12.31], [9.705, 4.467, 6.923], [4.712, 4.232, 2.878], [8.054, 7.354, 6.872], [1.173, 6.023, 3.172], [12.101, 2.086, 9.153], [8.19, 5.392, 3.126], [3.108, 1.078, 0.599], [6.867, 10.53, 2.388], [1.487, 2.896, 11.75], [7.634, 2.197, 5.182], [8.485, 10.884, 8.182], [11.522, 0.221, 2.103], [11.441, 3.457, 3.512], [6.22, 0.146, 2.348], [12.533, 0.323, 12.213], [1.611, 2.16, 3.914], [6.709, 13.427, 12.78], [5.284, 7.765, 4.075], [8.903, 3.764, 10.251], [5.069, 9.147, 7.922], [6.405, 12.659, 5.946], [5.003, 1.576, 7.889], [4.022, 11.526, 0.18], [1.622, 0.303, 9.353], [13.523, 0.371, 6.274], [9.608, 10.149, 5.092], [1.215, 10.915, 7.404], [11.389, 7.082, 4.636], [9.607, 9.549, 13.449]]}}, "run_times": ["melt and quench on a learned NEP in LAMMPS, and an anneal on PET-MAD-S 1.6, 6 runs (100 atoms): 1,346 to 2,042 s each on 4 vCPUs (AMD EPYC).", "r²SCAN+rVV10 relaxation in VASP, 6 runs (100 atoms): 327 to 1,135 s each on 16 vCPUs (AMD EPYC, Intel Xeon).", "r²SCAN response to a field in VASP, 4 runs (100 atoms): 1,589 to 2,535 s each on 16 vCPUs (AMD EPYC, Intel Xeon).", "r²SCAN+rVV10 force constants in VASP, 4 runs (100 atoms): 450 to 652 s each on 16 vCPUs (AMD EPYC, Intel Xeon).", "r²SCAN+rVV10 elastic constants in VASP, 6 runs (100 atoms): 755 to 1,497 s each on 16 vCPUs (AMD EPYC).", "HSE06 levels in VASP, 4 runs (100 atoms): 158 to 273 s each on 16 vCPUs (AMD EPYC).", "r²SCAN optical spectrum in VASP, 4 runs (100 atoms): 507 to 671 s each on 16 vCPUs (AMD EPYC, Intel Xeon)."]}